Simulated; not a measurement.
{"formula": "Ta2Ru3Sn2", "space_group": "R3m", "property": "electronic permittivity and Born charges", "method": {"name": "HSE06 perturbation theory, with the ions held, on the structure from r²SCAN", "program": "dft", "known_error": "In our tests of HSE06 on 19 crystals without moments, the electronic permittivity was typically 2% from the measured one, and at worst 35% too low."}, "notes": ["The indices and the reflectance, at normal incidence, hold well below the gap and above the vibrations, and the polarisability is by Clausius and Mossotti's relation. A single permittivity is a mean over directions, and the single index and the reflectance follow from the mean electronic permittivity. The principal indices are listed lowest first, and the birefringence is their spread.", "Tensors have x along a and y in the plane of a and b, and a Born tensor is that of the atom at its site's listed position, with a row for each direction of the field. An element's sites are numbered in the structure's order.", "The structure's stability wasn't tested in HSE06.", "The values leave out spin–orbit coupling.", "The remaining notes are on the crystal's structure and ground state.", "In an intermetallic compound, boride, carbide or silicide of a transition metal, the gap in r²SCAN can be too wide as well as too narrow."], "caution": "Some of these results are doubtful; see the notes after them.", "structure": {"cell": {"a": 4.431, "c": 21.524}, "sites": [["Ta", "3a", 0, 0, 0], ["Ta", "3a", 0, 0, 0.4939], ["Ru", "3a", 0, 0, 0.1239], ["Ru", "3a", 0, 0, 0.6198], ["Ru", "3a", 0, 0, 0.8724], ["Sn", "3a", 0, 0, 0.254], ["Sn", "3a", 0, 0, 0.743]], "relaxed_in": "r²SCAN", "starting_structure": "a calculated one from the Open Quantum Materials Database"}, "values": {"electronic_permittivity": 21.4, "refractive_index": 4.63, "principal_refractive_indices": [4.539, 4.675, 4.675], "birefringence": 0.136, "reflectance_below_the_gap": 0.416, "electronic_polarisability_Å3_per_formula_unit": 25.4, "electronic_permittivity_tensor": [[21.9, 0, 0], [0, 21.9, 0], [0, 0, 20.6]], "born_charges_e": [{"site": "Ta1", "mean": 5.82, "tensor": [[5.02, 0, 0], [0, 5.02, 0], [0, 0, 7.41]]}, {"site": "Ta2", "mean": 6.74, "tensor": [[7.61, 0, 0], [0, 7.61, 0], [0, 0, 5.0]]}, {"site": "Ru1", "mean": -7.3, "tensor": [[-7.3, 0, 0], [0, -7.3, 0], [0, 0, -7.31]]}, {"site": "Ru2", "mean": -7.88, "tensor": [[-7.88, 0, 0], [0, -7.88, 0], [0, 0, -7.86]]}, {"site": "Ru3", "mean": -4.33, "tensor": [[-4.58, 0, 0], [0, -4.58, 0], [0, 0, -3.82]]}, {"site": "Sn1", "mean": 3.76, "tensor": [[4.32, 0, 0], [0, 4.32, 0], [0, 0, 2.64]]}, {"site": "Sn2", "mean": 3.19, "tensor": [[2.81, 0, 0], [0, 2.81, 0], [0, 0, 3.95]]}]}, "ground_state": {"method": "r²SCAN", "program": "dft", "energy_above_hull_meV_per_atom": 0, "magnetic_order": "none"}, "notes_on_the_results": {"notes": ["Where the gap without exact exchange is narrow or closed, as it is here, HSE06's electronic permittivity can be far off."]}, "run_times": {"this_property": ["HSE06 single point (7 atoms, 64 k-points): 12 s on 16 vCPUs (AMD EPYC).", "HSE06 DFPT permittivity and Born charges with their ground state (7 atoms, 64 k-points, further k-points of its own for the field's response): 62 s on 16 vCPUs (AMD EPYC).", "Together these used 20 vCPU-minutes."]}}